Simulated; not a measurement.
{"series": "Core levels of the products of the adsorption of the monoaminosilanes on hydroxylated wurtzite ZnO(0001), with 5.6 bridging OH per nm²", "what_changes": "the amino group", "about": "These values are gathered from the members' own records, and the series may have further members that aren't given here. A pair of members is compared in the methods that have both. The methods disagree on it if two put it in opposite orders, each by more than any stated margin, and it's otherwise too close to tell if one is within that margin. Signs are counted likewise. A percentage is null where the mean size is within the margin. Agreement between methods doesn't show that they're right.", "quantities": [{"quantity": "Si 2p3/2 binding energy from the clean face's vacuum level, in eV", "methods_and_checks": ["Plane-wave PAW DFT in VASP 6.6.1, as the difference of total energies with and without a core hole, corrected on a surface for the hole's periodic images. Each functional takes the same structure, which r²SCAN+rVV10 in our DFT code relaxed, mostly from a learned potential's proposal. Each element's binding energies are tied to one measured line, so the functionals' agreement on their size shows little, and it's their changes between members that test them. The runs have a frozen core, and on our test molecules r²SCAN's 2p shifts of Al, Si, P and S were on average 6 to 7% larger than all-electron PySCF's, by up to 0.6 eV, and some metals' were off by as large a share or more. A small shift whose initial- and final-state parts nearly cancel can be off by a larger one. A member with unlike atoms of an element gives the sort that its note names. Unless the quantity names an element, that atom can be of another element from one member to the next, as the one that binds comes first. Outside metals each face has its own zero, its vacuum level, so a change of binding energy between faces includes that of their potentials, and spectra wouldn't show it as it stands. Members can differ in their site and coverage, and their own records have the known errors."], "members": [{"member": "SiH3(NiPr2)", "note": "2p3/2 of Si in C6H16NSi, bonded to 2 H and N, and to O of the surface; its own record has a doubt; its sort is unchecked against measurements", "r²SCAN": 104.33, "HSE06": 104.38, "PBEsol": 104.25}, {"member": "SiH3(NSi2H6)", "note": "2p3/2 of Si in H8NSi3, bonded to 2 H and N, and to O of the surface; the mean of 1 at 104.46 and 1 at 104.98 in r²SCAN; its own record has a doubt; its sort is unchecked against measurements", "r²SCAN": 104.72, "HSE06": 104.74, "PBEsol": 104.63}], "agreement": {"margin": 0.1, "all methods": {"on_each_member's_sign": {"agree": 2, "disagree": 0}, "on_each_pair's_order": {"agree": 1, "disagree": 0}}, "HSE06 against r²SCAN": {"on_each_member's_sign": {"agree": 2, "disagree": 0}, "on_each_pair's_order": {"agree": 1, "disagree": 0}, "mean_difference": 0.035, "mean_absolute_difference_as_percent_of_the_mean_size": 0.0, "mean_absolute_difference_in_changes_between_members_as_percent_of_their_mean_size": 7.7}, "PBEsol against r²SCAN": {"on_each_member's_sign": {"agree": 2, "disagree": 0}, "on_each_pair's_order": {"agree": 1, "disagree": 0}, "mean_difference": -0.085, "mean_absolute_difference_as_percent_of_the_mean_size": 0.1, "mean_absolute_difference_in_changes_between_members_as_percent_of_their_mean_size": 2.6}}}, {"quantity": "shift of the named atom's line from the free molecule's, in eV", "methods_and_checks": ["Plane-wave PAW DFT in VASP 6.6.1, as the difference of total energies with and without a core hole, corrected on a surface for the hole's periodic images. Each functional takes the same structure, which r²SCAN+rVV10 in our DFT code relaxed, mostly from a learned potential's proposal. Each element's binding energies are tied to one measured line, so the functionals' agreement on their size shows little, and it's their changes between members that test them. The runs have a frozen core, and on our test molecules r²SCAN's 2p shifts of Al, Si, P and S were on average 6 to 7% larger than all-electron PySCF's, by up to 0.6 eV, and some metals' were off by as large a share or more. A small shift whose initial- and final-state parts nearly cancel can be off by a larger one. A member with unlike atoms of an element gives the sort that its note names. Unless the quantity names an element, that atom can be of another element from one member to the next, as the one that binds comes first. Outside metals each face has its own zero, its vacuum level, so a change of binding energy between faces includes that of their potentials, and spectra wouldn't show it as it stands. Members can differ in their site and coverage, and their own records have the known errors."], "members": [{"member": "SiH3(NiPr2)", "note": "2p3/2 of Si in C6H16NSi, bonded to 2 H and N, and to O of the surface; counted from free SiH3(NiPr2)'s Si bonded to 3 H and N; its own record has a doubt; its sort is unchecked against measurements", "r²SCAN": -2.08, "HSE06": -2.06, "PBEsol": -2.13}, {"member": "SiH3(NSi2H6)", "note": "2p3/2 of Si in H8NSi3, bonded to 2 H and N, and to O of the surface; the mean of 1 at -2.69 and 1 at -2.18 in r²SCAN; counted from free SiH3(NSi2H6)'s Si bonded to 3 H and N; its own record has a doubt; its sort is unchecked against measurements", "r²SCAN": -2.44, "HSE06": -2.42, "PBEsol": -2.48}], "agreement": {"margin": 0.1, "all methods": {"on_each_member's_sign": {"agree": 2, "disagree": 0}, "on_each_pair's_order": {"agree": 1, "disagree": 0}}, "HSE06 against r²SCAN": {"on_each_member's_sign": {"agree": 2, "disagree": 0}, "on_each_pair's_order": {"agree": 1, "disagree": 0}, "mean_difference": 0.02, "mean_absolute_difference_as_percent_of_the_mean_size": 0.9, "mean_absolute_difference_in_changes_between_members_as_percent_of_their_mean_size": 0.0}, "PBEsol against r²SCAN": {"on_each_member's_sign": {"agree": 2, "disagree": 0}, "on_each_pair's_order": {"agree": 1, "disagree": 0}, "mean_difference": -0.045, "mean_absolute_difference_as_percent_of_the_mean_size": 2.0, "mean_absolute_difference_in_changes_between_members_as_percent_of_their_mean_size": 2.8}}}, {"quantity": "N 1s binding energy from the clean face's vacuum level, in eV", "methods_and_checks": ["Plane-wave PAW DFT in VASP 6.6.1, as the difference of total energies with and without a core hole, corrected on a surface for the hole's periodic images. Each functional takes the same structure, which r²SCAN+rVV10 in our DFT code relaxed, mostly from a learned potential's proposal. Each element's binding energies are tied to one measured line, so the functionals' agreement on their size shows little, and it's their changes between members that test them. The runs have a frozen core, and on our test molecules r²SCAN's 2p shifts of Al, Si, P and S were on average 6 to 7% larger than all-electron PySCF's, by up to 0.6 eV, and some metals' were off by as large a share or more. A small shift whose initial- and final-state parts nearly cancel can be off by a larger one. A member with unlike atoms of an element gives the sort that its note names. Unless the quantity names an element, that atom can be of another element from one member to the next, as the one that binds comes first. Outside metals each face has its own zero, its vacuum level, so a change of binding energy between faces includes that of their potentials, and spectra wouldn't show it as it stands. Members can differ in their site and coverage, and their own records have the known errors."], "members": [{"member": "SiH3(NiPr2)", "note": "1s of N in C6H16NSi, bonded to 2 C and Si; its own record has a doubt; its sort is unchecked against measurements", "r²SCAN": 401.59, "HSE06": 401.62, "PBEsol": 401.74}, {"member": "SiH3(NSi2H6)", "note": "1s of N in H8NSi3, bonded to 3 Si, and to Zn of the surface; its own record has a doubt; its sort is unchecked against measurements", "r²SCAN": 401.19, "HSE06": 401.21, "PBEsol": 401.35}], "agreement": {"margin": 0.1, "all methods": {"on_each_member's_sign": {"agree": 2, "disagree": 0}, "on_each_pair's_order": {"agree": 1, "disagree": 0}}, "HSE06 against r²SCAN": {"on_each_member's_sign": {"agree": 2, "disagree": 0}, "on_each_pair's_order": {"agree": 1, "disagree": 0}, "mean_difference": 0.025, "mean_absolute_difference_as_percent_of_the_mean_size": 0.0, "mean_absolute_difference_in_changes_between_members_as_percent_of_their_mean_size": 2.5}, "PBEsol against r²SCAN": {"on_each_member's_sign": {"agree": 2, "disagree": 0}, "on_each_pair's_order": {"agree": 1, "disagree": 0}, "mean_difference": 0.155, "mean_absolute_difference_as_percent_of_the_mean_size": 0.0, "mean_absolute_difference_in_changes_between_members_as_percent_of_their_mean_size": 2.5}}}, {"quantity": "shift from the substrate's own line, of a surface atom that the species has changed, in eV", "methods_and_checks": ["Plane-wave PAW DFT in VASP 6.6.1, as the difference of total energies with and without a core hole, corrected on a surface for the hole's periodic images. Each functional takes the same structure, which r²SCAN+rVV10 in our DFT code relaxed, mostly from a learned potential's proposal. Each element's binding energies are tied to one measured line, so the functionals' agreement on their size shows little, and it's their changes between members that test them. The runs have a frozen core, and on our test molecules r²SCAN's 2p shifts of Al, Si, P and S were on average 6 to 7% larger than all-electron PySCF's, by up to 0.6 eV, and some metals' were off by as large a share or more. A small shift whose initial- and final-state parts nearly cancel can be off by a larger one. A member with unlike atoms of an element gives the sort that its note names. Unless the quantity names an element, that atom can be of another element from one member to the next, as the one that binds comes first. Outside metals each face has its own zero, its vacuum level, so a change of binding energy between faces includes that of their potentials, and spectra wouldn't show it as it stands. Members can differ in their site and coverage, and their own records have the known errors."], "members": [{"member": "SiH3(NiPr2)", "note": "1s of surface O bonded to Zn, and to Si of the species; its own record has a doubt; its sort is unchecked against measurements. Its polar slab has a field that, by a PBEsol test of one ending, lowers the top's lines against the substrate's own by roughly 0.2 eV, which can be most of a shift.", "r²SCAN": 0.54, "HSE06": 0.59, "PBEsol": 0.43}, {"member": "SiH3(NSi2H6)", "note": "2p3/2 of surface Zn bonded to 3 O, and to N of the species; its own record has a doubt; its sort is unchecked against measurements. Its polar slab has a field that, by a PBEsol test of one ending, lowers the top's lines against the substrate's own by roughly 0.2 eV, which can be most of a shift.", "r²SCAN": 0.42, "HSE06": 0.43, "PBEsol": 0.37}], "agreement": {"margin": 0.1, "all methods": {"on_each_member's_sign": {"agree": 2, "disagree": 0}, "on_each_pair's_order": {"agree": 0, "disagree": 0, "too_close_to_tell": 1}}, "HSE06 against r²SCAN": {"on_each_member's_sign": {"agree": 2, "disagree": 0}, "on_each_pair's_order": {"agree": 1, "disagree": 0}, "mean_difference": 0.03, "mean_absolute_difference_as_percent_of_the_mean_size": 6.2, "mean_absolute_difference_in_changes_between_members_as_percent_of_their_mean_size": 33.3}, "PBEsol against r²SCAN": {"on_each_member's_sign": {"agree": 2, "disagree": 0}, "on_each_pair's_order": {"agree": 0, "disagree": 0, "too_close_to_tell": 1}, "mean_difference": -0.08, "mean_absolute_difference_as_percent_of_the_mean_size": 16.7, "mean_absolute_difference_in_changes_between_members_as_percent_of_their_mean_size": 50.0}}}]}